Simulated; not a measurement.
{"subject": "A step of wet etching: the Si–Ge bond of SiH–Ge at a corner of a ten-atom cage cut from silicon and capped with H, as on a (111) face, with Si elsewhere, attacked in water by peracetic acid, as an oxidant, with 3 further water molecules", "context": "The cluster is a free molecule that stands for one site of SiGe, with no lattice to hold it. The etchant is met in mixtures of HF, H₂O₂ and acetic acid. Clusters and etchants are crossed systematically, so this needn't be a workable etch, and one step's rate isn't a film's etch rate.", "cluster_smiles": "[SiH2]1[SiH]2[SiH2][SiH]3[SiH2][SiH]1[SiH2][SiH:1]([SiH2]2)[GeH2:2]3", "etchant_smiles": "[OH:3][O:4]C(C)=O", "numbered_atoms": "1 is the centre, 2 leaves it, and 3 or an atom like it attacks, and parts from 4. Protons on N, O, S and halogens are free to move, so the names are of the starting forms.", "total_charge": 0, "method": {"search": "A learned potential (OrbMol-v2), with a correction for the solvent that we fitted to DFT, searched at random for the complexes, intermediates and saddles, with protons passing directly or by way of the other molecules. It kept only paths on which the named etchant breaks the named bond, though a water may bind the centre too, and which leave the cluster's other bonds whole. So an attack by another of the molecules, on another bond or on a capping group may be faster. Most of that search ran on a quicker network that we taught to copy the potential, which then refined the lowest. All structures are closed shells, so no path by way of radicals, or of the solid's own electrons and holes, was searched.", "structures_and_vibrations": "B3LYP-D4 in PySCF, in a C-PCM continuum of water with SMD's radii (but at least 2 Å for metals), then converged the lowest candidates, followed each saddle downhill to both its ends by relaxations in short steps, and gave the vibrations, by differences of its forces. Its basis is def2-SVP on H to F, and def2-TZVP on heavier atoms without the main groups' f functions, with diffuse functions on N, chalcogens and halogens. Every structure, vibration and energy here is from DFT or beyond. ", "energies": "Final energies are single points by PySCF, in the def2-TZVPD basis with density fitting, in SMD's continuum of water at 25 °C, with SMD18's radii for Br and I and at least 2 Å for each metal. Elements past Kr have def2's scalar-relativistic core potentials, and there is no other relativity, no spin–orbit coupling and no counterpoise correction. The second continuum is C-PCM, with 1.2 times the van der Waals radii (1.32 Å for H, and at least 2.4 Å for metals) and no surface tensions. The values in a vacuum are on the same structures. There most ions with two or more negative charges don't bind their last electrons, which only the basis holds in.", "charges_and_bond_orders": "Charges, Wiberg's bond orders (both in intrinsic atomic orbitals) and frontier levels are ωB97M-V's in SMD. Atoms are numbered by their lines in that point's own structure, and angles are in degrees.", "free_energies": "A free energy adds to each method's energy the zero-point and thermal terms of a rigid rotor and harmonic oscillator, with Grimme's free-rotor entropy for soft modes, at 1 mol/L. Each state is the lowest arrangement that was found for it, with no symmetry number or entropy of conformers, so values are for one bond. Changes of conformer and of hydrogen bonds, the moves of protons away from an intermediate's centre or within the reactants' and products' complexes, and a metal's uptake of water are all taken to be fast.", "barriers_and_rates": "The barrier is the largest rise in free energy along the path, from the separate reactants, their complex, or any intermediate that is reached before that rise's top. B3LYP-D4, with estimated thermal terms, judges which minima off the path are so reached. But where such a minimum seemed deep enough to raise the barrier, and its way in lay within about 30 kJ/mol of that top, ωB97M-V at 25 °C settles it for all methods. Every method's barrier is along the path that is lowest by ωB97M-V, which needn't be its own lowest. Rates are Eyring's, with no tunnelling or recrossing. The continuum is that of pure water at 25 °C at every temperature, which is a rough stand-in for a hot or concentrated bath, and its own entropy is counted in the energy. Bringing molecules together costs a gas's entropy here, so a barrier from the separate reactants probably grows too fast with temperature, by roughly 15 kJ/mol in 100 K, and these rates give no reliable activation energy."}, "known_errors": "These calculations missed their check against measurements, in every method. On 31 measured rates of molecules in water, ωB97M-V's barriers are 13 kJ/mol (17%) off on average, which is over a hundredfold in rate. It orders 49 of 53 clearly different pairs of molecules' rates rightly, but its differences are about as far off as the measured ones are large. Against 19 etch rates of Si, Ge and their compounds, each taken as one site's barrier, it's 27 kJ/mol (30%) off, and orders only 16 of 21 clear pairs rightly, so it doesn't predict selectivities. Its 22 activation energies are 30 kJ/mol (51%) too low on average. No molecule tested an oxidation, fluoride's attack on Si, or any bond of Si or Ge but Si–O, and nothing tested HfO₂, ZrO₂, a low-k film or any III–V compound but AlN. For bonds of Ge, ωB97M-V rightly makes SiGe slower than Si in TMAH, but with a barrier 40 kJ/mol (46%) too high. That of Ge in H₂O₂ is 57 (83%) too high, which wrongly makes it slower than Si there, though it really etches far faster. In our oxidations by peroxides, ωB97M-V is on average 14 kJ/mol (about 12% of the barrier) above CCSD(T) at 100 highest saddles whose O–O is over 1.7 Å, by up to 49, but on average level with it at 292 shorter ones. So a barrier with a long O–O is probably too high, and its choice between two mechanisms with unlike O–O lengths is unreliable. The products' complex is the lowest oxidised form that was found, which may lie further steps beyond the last saddle. In our own tests, three new searches in place of the one, with an earlier and less thorough way of following them up, moved 102 barriers by 4 kJ/mol (6%) on average, 13 of them by over 10, and by at most 26. Converging and vibrating the structures again in a triple-zeta basis on every atom moved 21 smaller cases' barriers by 1.2 kJ/mol (1.4%) on average, and by at most 4. The forces leave out the grid's response. Adding it, on a finer grid, moved 34 structures' free energies by 0.3 kJ/mol on average (0.4% of a typical barrier), and by at most 3.", "separate_reactants": {"about": "The zero of every level is the cluster alone at 1 mol/L, and the etchant together with its waters at 1 mol/L, each in the continuum.", "cluster": {"centre": "Si8", "centre's_charge": 0.07, "centre's_neighbours": [{"atoms": "Si8–Ge10", "group": "GeH₂(Si), which leaves", "length_ang": 2.396, "bond_order": 0.99, "charge": 0.1}, {"atoms": "Si8–Si7", "group": "SiH₂(Si)", "length_ang": 2.346, "bond_order": 0.99, "charge": 0.24, "angle_from_the_leaving_atom": 109}, {"atoms": "Si8–Si9", "group": "SiH₂(Si)", "length_ang": 2.346, "bond_order": 0.99, "charge": 0.24, "angle_from_the_leaving_atom": 109}, {"atoms": "Si8–H22", "group": "H", "length_ang": 1.492, "bond_order": 0.96, "charge": -0.08, "angle_from_the_leaving_atom": 110}], "highest_filled_eV": -9.347, "lowest_empty_eV": 0.428}, "etchant_with_its_waters": {"molecules": "C₂H₄O₃ + 3 H₂O", "highest_filled_eV": -11.032}}, "mechanism": "oxidation in one step", "lowest_path_found": [{"point": "the reactants' complex", "molecules": "GeSi₉H₁₆ + C₂H₄O₃ + 3 H₂O", "free_energy_at_25_C_kJ_per_mol": {"ωB97M-V": 22.4, "PBE0-D3(BJ)": 22.1, "r²SCAN-D4": 25.4, "LC-ωPBE-D3(BJ)": 20.8, "ωB97M-V in C-PCM": 36.2}, "energy_without_thermal_terms_by_ωB97M-V_kJ_per_mol": -33.8, "centre": "Si8", "centre's_charge": 0.08, "centre's_neighbours": [{"atoms": "Si8–Ge10", "group": "GeH₂(Si), which leaves", "length_ang": 2.396, "bond_order": 0.98, "charge": 0.09}, {"atoms": "Si8–Si7", "group": "SiH₂(Si)", "length_ang": 2.346, "bond_order": 0.99, "charge": 0.24, "angle_from_the_leaving_atom": 110}, {"atoms": "Si8–Si9", "group": "SiH₂(Si)", "length_ang": 2.346, "bond_order": 0.99, "charge": 0.24, "angle_from_the_leaving_atom": 108}, {"atoms": "Si8–H30", "group": "H", "length_ang": 1.492, "bond_order": 0.96, "charge": -0.08, "angle_from_the_leaving_atom": 110}]}, {"point": "saddle 1", "what": "Between the two ends of its descents, Si8–O11 forms, Ge10–O11 forms, Si8–Ge10 breaks, O11–O12 breaks and H42 moves from O11 to O17.", "unstable_mode_per_cm": "499i", "that_mode_mostly_changes": ["O11–O12", "Ge10–O11"], "free_energy_at_25_C_kJ_per_mol": {"ωB97M-V": 120.3, "PBE0-D3(BJ)": 106.5, "r²SCAN-D4": 79.8, "LC-ωPBE-D3(BJ)": 140.9, "ωB97M-V in C-PCM": 141.7}, "energy_without_thermal_terms_by_ωB97M-V_kJ_per_mol": 65.9, "centre": "Si8", "centre's_charge": 0.44, "centre's_neighbours": [{"atoms": "Si8–Ge10", "group": "GeH₂(Si), which leaves", "length_ang": 2.505, "bond_order": 0.73, "charge": 0.06}, {"atoms": "Si8–Si7", "group": "SiH₂(Si)", "length_ang": 2.453, "bond_order": 0.8, "charge": 0.1, "angle_from_the_leaving_atom": 91}, {"atoms": "Si8–Si9", "group": "SiH₂(Si)", "length_ang": 2.348, "bond_order": 0.95, "charge": 0.19, "angle_from_the_leaving_atom": 121}, {"atoms": "Si8–O11", "group": "O(O)", "length_ang": 1.825, "bond_order": 0.43, "charge": -0.53, "hydrogen_bonds_accepted": 1, "angle_from_the_leaving_atom": 73}, {"atoms": "Si8–H30", "group": "H", "length_ang": 1.5, "bond_order": 0.89, "charge": -0.15, "angle_from_the_leaving_atom": 126}], "other_changing_bonds": [{"atoms": "Ge10–O11", "length_ang": 2.632, "bond_order": 0.14}, {"atoms": "O11–O12", "length_ang": 1.63, "bond_order": 0.76}, {"atoms": "O11–H42", "length_ang": 1.559, "bond_order": 0.16}, {"atoms": "O17–H42", "length_ang": 1.022, "bond_order": 0.66}]}, {"point": "the products' complex", "molecules": "GeSi₉H₁₆O + C₂H₄O₂ + 3 H₂O", "free_energy_at_25_C_kJ_per_mol": {"ωB97M-V": -375.8, "PBE0-D3(BJ)": -357.3, "r²SCAN-D4": -360.6, "LC-ωPBE-D3(BJ)": -372.5, "ωB97M-V in C-PCM": -363.2}, "energy_without_thermal_terms_by_ωB97M-V_kJ_per_mol": -438.0, "centre": "Si8", "centre's_charge": 0.68, "centre's_neighbours": [{"atoms": "Si8–Ge10", "group": "GeH₂(O)(Si), which leaves", "length_ang": 3.239, "bond_order": 0, "charge": 0.66}, {"atoms": "Si8–Si7", "group": "SiH₂(Si)", "length_ang": 2.359, "bond_order": 0.95, "charge": 0.17}, {"atoms": "Si8–Si9", "group": "SiH₂(Si)", "length_ang": 2.347, "bond_order": 0.96, "charge": 0.2}, {"atoms": "Si8–O11", "group": "O(Ge)", "length_ang": 1.657, "bond_order": 0.75, "charge": -0.95, "hydrogen_bonds_accepted": 1}, {"atoms": "Si8–H30", "group": "H", "length_ang": 1.489, "bond_order": 0.91, "charge": -0.14}]}], "barrier": {"at_25_C_kJ_per_mol": {"ωB97M-V": 120.3, "PBE0-D3(BJ)": 106.5, "r²SCAN-D4": 79.8, "LC-ωPBE-D3(BJ)": 140.9, "ωB97M-V in C-PCM": 141.7}, "range_over_the_methods_kJ_per_mol": 61.9, "that_range_as_percent_of_ωB97M-V's_barrier": 51, "by_ωB97M-V_it_runs": "from the separate reactants to saddle 1", "its_parts_by_ωB97M-V_kJ_per_mol": {"energy_in_a_vacuum": 129.1, "the_continuum": -63.2, "zero_point_energy": -1.4, "thermal_enthalpy": 2.0, "minus_T_times_entropy": 53.9}, "the_same_rise_by_the_structures'_B3LYP-D4_kJ_per_mol": 112.4}, "rates": [{"celsius": 25, "barrier_by_ωB97M-V_kJ_per_mol": 120.3, "log10_of_the_rate_per_second_with_1_mol_per_L_of_etchant": {"ωB97M-V": -8.3, "PBE0-D3(BJ)": -5.9, "r²SCAN-D4": -1.2, "LC-ωPBE-D3(BJ)": -11.9, "ωB97M-V in C-PCM": -12.0}, "log10_of_the_dilute_rate_constant_from_the_separate_reactants_by_ωB97M-V_L_per_mol_s": -8.3}, {"celsius": 80, "barrier_by_ωB97M-V_kJ_per_mol": 130.8, "log10_of_the_rate_per_second_with_1_mol_per_L_of_etchant": {"ωB97M-V": -6.5, "PBE0-D3(BJ)": -4.4, "r²SCAN-D4": -0.5, "LC-ωPBE-D3(BJ)": -9.5, "ωB97M-V in C-PCM": -9.6}}], "net_reaction": {"about": "That bond's reaction with the neutral reagent, between separate molecules in the continuum with no explicit water, each at 1 mol/L but for water, which is pure. The path's own products may differ from these, as by taking up water. Against eight measured equilibria, ωB97M-V's net reactions are 28 kJ/mol (109%) too favourable for the four in which HF replaces a borate's OH, and 6 (47%) off on average for the rest.", "smiles": "CC(=O)OO + [SiH2]1[SiH]2[SiH2][SiH]3[SiH2][SiH]1[SiH2][SiH]([SiH2]2)[GeH2]3 >> CC(=O)O + [O]1[GeH2][SiH]2[SiH2][SiH]3[SiH2][SiH]1[SiH2][SiH]([SiH2]3)[SiH2]2", "free_energy_at_25_C_kJ_per_mol": {"ωB97M-V": -395.4, "PBE0-D3(BJ)": -372.4, "r²SCAN-D4": -377.8, "LC-ωPBE-D3(BJ)": -388.7, "ωB97M-V in C-PCM": -392.3}, "energy_without_thermal_terms_by_ωB97M-V_kJ_per_mol": -399.5}, "other_saddles_or_held_points": {"about": "These are the structures' own B3LYP-D4 energies, with no thermal terms, above the reactants' complex. None is on the paths above.", "list": [{"between": ["the reactants' complex", "an adduct"], "is_a_saddle": true, "energy_kJ_per_mol": 66.7, "changing_bonds_ang": ["Si–O 2.03", "O–H 1.56", "O–H 1.19", "O–H 1.02", "O–H 1.23"]}, {"between": ["the products' complex", "an adduct"], "is_a_saddle": true, "energy_kJ_per_mol": 86.3, "changing_bonds_ang": ["Si–Ge 2.49", "Si–O 1.83", "Ge–O 2.62", "O–O 1.60", "O–H 1.05", "O–H 1.46"]}]}, "starts_in_the_search": 7656, "series": ["MH–M′ in a ten-atom cage, as on a (111) face, in which what changes is the elements", "SiH–Ge at a corner of a ten-atom cage cut from silicon and capped with H, as on a (111) face, with Si elsewhere with each etchant"], "structures_ang": {"the separate cluster": ["Si -1.157 -1.137 -2.160", "Si 0.671 -2.024 -0.984", "Si 0.040 -2.414 1.244", "Si -0.646 -0.408 2.247", "Si -2.456 0.486 1.051", "Si -1.829 0.885 -1.177", "Si -0.043 2.409 -1.254", "Si 1.802 1.543 -0.092", "Si 2.450 -0.494 -1.059", "Ge 1.169 1.155 2.187", "H -0.777 -0.907 -3.582", "H -2.287 -2.108 -2.142", "H 1.094 -3.309 -1.613", "H 1.189 -2.989 1.999", "H -1.069 -3.408 1.279", "H -1.052 -0.662 3.660", "H -2.900 1.759 1.685", "H -3.605 -0.462 1.080", "H -2.992 1.444 -1.928", "H 0.325 2.670 -2.674", "H -0.459 3.704 -0.647", "H 2.934 2.512 -0.148", "H 3.623 -1.048 -0.326", "H 2.860 -0.278 -2.475", "H 0.742 2.484 2.850", "H 2.373 0.596 2.980"], "the reactants' complex": ["Si 3.410 -3.145 -1.225", "Si 4.109 -1.295 0.039", "Si 3.308 0.677 -0.956", "Si 0.963 0.645 -1.068", "Si 0.332 -1.212 -2.355", "Si 1.065 -3.191 -1.325", "Si 0.210 -3.377 0.853", "Si 0.915 -1.558 2.156", "Si 3.260 -1.518 2.217", "Ge 0.167 0.502 1.186", "O -4.238 2.428 0.272", "O -4.157 1.006 0.397", "C -3.422 0.427 -0.577", "C -3.403 -1.061 -0.408", "O -2.857 1.050 -1.452", "O -0.670 4.228 0.813", "O -1.840 3.656 -1.588", "O -2.734 3.229 2.241", "H 3.970 -3.062 -2.603", "H 3.918 -4.400 -0.602", "H 5.601 -1.257 0.088", "H 3.761 1.855 -0.164", "H 3.886 0.803 -2.324", "H 0.486 1.900 -1.714", "H -1.137 -1.255 -2.568", "H 0.980 -1.106 -3.694", "H 0.624 -4.365 -2.134", "H -1.278 -3.436 0.815", "H 0.697 -4.647 1.463", "H 0.377 -1.690 3.541", "H 3.782 -2.774 2.825", "H 3.721 -0.380 3.062", "H -1.364 0.626 1.282", "H 0.778 1.676 1.990", "H -1.023 4.010 -0.087", "H -3.613 -1.529 -1.380", "H -2.386 -1.350 -0.102", "H -4.122 -1.400 0.347", "H -1.170 3.525 -2.276", "H -3.667 2.739 1.055", "H -2.270 2.778 -1.492", "H 0.113 3.666 0.923", "H -3.141 3.954 2.739", "H -1.940 3.627 1.792"], "saddle 1": ["Si 0.239 1.688 3.957", "Si -0.869 1.943 1.904", "Si 0.658 2.799 0.343", "Si 2.541 1.416 0.150", "Si 3.547 1.187 2.253", "Si 1.989 0.153 3.666", "Si 1.156 -1.790 2.632", "Si -0.067 -1.628 0.512", "Si -1.723 -0.161 1.300", "Ge 1.976 -0.777 -0.661", "O -0.458 -1.571 -1.270", "O -1.938 -2.127 -1.667", "C -1.876 -3.273 -2.324", "C -3.258 -3.804 -2.633", "O -0.845 -3.853 -2.633", "O -2.657 1.993 -1.880", "O -0.850 0.429 -2.842", "O 1.247 1.740 -3.568", "H -0.729 1.191 4.976", "H 0.759 2.999 4.443", "H -1.992 2.917 2.056", "H 0.011 2.985 -0.985", "H 1.101 4.148 0.803", "H 3.495 2.043 -0.814", "H 3.958 2.516 2.791", "H 4.778 0.357 2.122", "H 2.628 -0.127 4.988", "H 2.313 -2.736 2.531", "H 0.236 -2.422 3.636", "H -0.486 -3.063 0.629", "H -2.840 0.039 0.328", "H -2.344 -0.731 2.532", "H 2.087 -0.754 -2.206", "H 3.090 -1.752 -0.189", "H 2.041 1.224 -3.346", "H -3.454 -4.645 -1.948", "H -4.038 -3.044 -2.499", "H -3.269 -4.188 -3.663", "H -2.263 2.815 -1.546", "H -3.066 1.579 -1.101", "H -1.544 1.057 -2.431", "H -0.631 -0.313 -2.173", "H -0.008 0.956 -3.077", "H 1.357 2.583 -3.097"], "the products' complex": ["Si 1.937 1.220 4.159", "Si 0.113 -0.226 3.853", "Si -1.741 0.938 2.991", "Si -1.249 2.401 1.216", "Si 0.688 3.666 1.587", "Si 2.477 2.245 2.117", "Si 2.868 0.630 0.454", "Si 1.208 -1.039 0.305", "Si 0.829 -1.952 2.435", "Ge -0.940 1.124 -0.788", "O -0.260 -0.495 -0.236", "O -0.620 -0.302 -4.147", "C 0.274 -1.045 -3.737", "C 1.724 -0.663 -3.800", "O 0.043 -2.216 -3.182", "O -2.404 -2.220 0.000", "O -3.350 -0.574 -3.957", "O -2.416 -2.834 -2.675", "H 1.609 2.272 5.161", "H 3.096 0.440 4.675", "H -0.296 -0.794 5.172", "H -2.788 -0.024 2.552", "H -2.315 1.758 4.095", "H -2.416 3.301 0.989", "H 0.984 4.466 0.367", "H 0.471 4.610 2.719", "H 3.712 3.068 2.280", "H 4.123 -0.094 0.809", "H 3.085 1.297 -0.860", "H 1.712 -2.081 -0.632", "H -0.203 -3.025 2.358", "H 2.080 -2.545 2.983", "H -2.238 0.725 -1.506", "H 0.105 1.688 -1.768", "H -2.469 -2.677 -1.700", "H 1.920 -0.071 -4.703", "H 1.938 -0.024 -2.926", "H 2.380 -1.542 -3.756", "H -1.629 -1.612 -0.032", "H -2.135 -2.935 0.596", "H -2.378 -0.426 -4.040", "H -3.643 0.085 -3.309", "H -2.934 -2.099 -3.080", "H -0.953 -2.419 -3.040"]}, "run_times": ["search by a learned potential (OrbMol-v2) plus a model of solvation (44 atoms): 995 s on 32 vCPUs (AMD EPYC).", "convergence of saddles, with the descents to their ends, by B3LYP-D4 in C-PCM water, in PySCF, 3 runs (44 atoms): 3,901 to 4,994 s each on 32 vCPUs (AMD EPYC).", "relaxation of the lowest candidates by B3LYP-D4 in C-PCM water, in PySCF, 2 runs (44 atoms): 1,583 to 2,040 s each on 32 vCPUs (AMD EPYC, Intel Xeon).", "vibrations by B3LYP-D4 in C-PCM water, in PySCF, 11 runs (26 to 44 atoms): 820 to 2,675 s each on 32 vCPUs (AMD EPYC, Intel Xeon).", "def2-TZVPD single points in PySCF, in four functionals in SMD water, and in ωB97M-V also in C-PCM and a vacuum, 4 runs (44 atoms): 1,365 to 3,614 s each on 16 vCPUs (AMD EPYC, Intel Xeon).", "search by a learned potential (OrbMol-v2) plus a model of solvation, 4 runs (18 to 27 atoms): 41 to 634 s each on 16 vCPUs (AMD EPYC).", "relaxation of the lowest candidates by B3LYP-D4 in C-PCM water, in PySCF, 2 runs (26 to 27 atoms): 74 to 143 s each on 16 vCPUs (AMD EPYC).", "relaxation of the lowest candidates by B3LYP-D4 in C-PCM water, in PySCF, 3 runs (8 to 18 atoms): 30 to 246 s each on 4 vCPUs (AMD EPYC).", "vibrations by B3LYP-D4 in C-PCM water, in PySCF (18 atoms): 214 s on 16 vCPUs (AMD EPYC).", "search by a learned potential (OrbMol-v2) plus a model of solvation, 2 runs (8 to 9 atoms): 22 to 279 s each on 4 vCPUs (AMD EPYC).", "vibrations by B3LYP-D4 in C-PCM water, in PySCF, 2 runs (8 to 9 atoms): 50 to 58 s each on 4 vCPUs (AMD EPYC).", "def2-TZVPD single points in PySCF, in four functionals in SMD water, and in ωB97M-V also in C-PCM and a vacuum, 2 runs (26 to 27 atoms): 373 to 641 s each on 8 vCPUs (AMD EPYC).", "def2-TZVPD single points in PySCF, in four functionals in SMD water, and in ωB97M-V also in C-PCM and a vacuum, 3 runs (8 to 18 atoms): 44 to 325 s each on 4 vCPUs (AMD EPYC)."]}